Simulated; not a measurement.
{"formula": "TlGa(SeO4)2", "space_group": "C2/m", "property": "Bader charges", "method": {"name": "r²SCAN, with Bader's analysis of the density", "program": "our DFT code", "known_error": "In our tests on over 100 crystals, our DFT code's and VASP's mean charges of an element differed by 0.01 e in the median, and by about 0.3 e at most, in perchlorates, where our DFT code's match a calculation with all the electrons."}, "notes": ["Sites are numbered by element in the order of the structure's list, and are given only where an element's atoms differ by 0.05 e or more.", "A Bader charge is not an oxidation state: in a salt it's usually smaller, and in an alloy it also counts how the atoms share the space.", "Our own script averages the atoms' charges, and gives any maximum of the density on a bond between two like atoms of a non-metal or metalloid to those atoms.", "The values leave out spin–orbit coupling.", "The remaining notes are on the crystal's structure and ground state.", "The gap in r²SCAN is typically 20 to 30% too narrow, by our tests."], "values": {"mean_charges_e": {"Tl": 0.89, "Ga": 2.12, "Se": 3.0, "O": -1.13}, "charges_of_unlike_sites_e": {"O1": -1.13, "O2": -1.08, "O3": -1.15}, "mean_basin_volumes_Å3": {"Tl": 30.5, "Ga": 6.8, "Se": 8.4, "O": 15.5}}, "structure": {"cell": {"a": 8.254, "b": 5.38, "c": 8.275, "beta": 96.23}, "sites": [["Tl", "2a", 0, 0, 0], ["Ga", "2c", 0, 0, 0.5], ["Se", "4i", 0.3767, 0, 0.6899], ["O", "4i", 0.2359, 0, 0.5327], ["O", "4i", 0.3146, 0, 0.8684], ["O", "8j", 0.0053, 0.2523, 0.326]], "relaxed_in": "r²SCAN", "starting_structure": "a calculated one from the Alexandria database"}, "ground_state": {"method": "r²SCAN", "program": "our DFT code", "energy_above_hull_meV_per_atom": 0, "magnetic_order": "none"}, "notes_on_the_results": {"notes": ["The basins leave out 3% of the cell, where the density is under 0.001 electrons per bohr³."]}, "run_times": {"this_property": ["Our DFT code, r²SCAN single point with Bader charges (12 atoms, 240 k-points): 41 s on 4 vCPUs (Intel Xeon)."]}}